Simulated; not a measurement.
{"fragment": "cyclo[CH(O)CH2CH2CHCHCH2CH2CH]", "formula": "C8H12O", "face": "Rh(111)", "about": "Part of a network of reactions for the thermal atomic layer deposition of Rh on itself. The slab was cut from the crystal at rev-vdW-DF2's lattice (a = 3.811 Å), and is 6.6 Å thick, with its lowest 50% of atoms held. In rev-vdW-DF2's tests of this slab with Cl, CO and an adatom, a finer k-mesh than the energies' moved an energy of adsorption by up to 0.01 eV (0.6%), a wider cell (where the site was the same) by 0.04 eV (2.1%), and more held layers by 0.06 eV (3.0%), where the percentages are of those energies' mean size. The clean slab has no moment in rev-vdW-DF2, but r²SCAN+rVV10 has a magnetic state that is 3 meV an atom lower, which isn't used.", "method": "Plane-wave PAW DFT. rev-vdW-DF2 made the structures and vibrations, from starts that learned potentials proposed, and r²SCAN+rVV10, optB88-vdW and RPBE are single points on those structures. optB88-vdW is close kin to rev-vdW-DF2, so their agreement shows little, and RPBE has no dispersion, so it binds large fragments too weakly. A star marks what is adsorbed. Each fragment is alone in its cell on a clean face, where a film that grows is crowded and rough. Energies are electronic, with no zero-point energy unless they say so. The slab is Rh64, with its lowest 32 atoms held, in a cell of 1.01 nm² by 25 Å, with a dipole correction. Its k-mesh is 2×2 shifted for structures and 3×3 shifted for energies, which are extrapolated from a Gaussian smearing of 0.2 eV. Each energy had a search for lower electronic states. rev-vdW-DF2's also tested for a magnet, and the other methods have spin only where it found one. Free molecules and solids were relaxed in rev-vdW-DF2 too, in cells and meshes of their own, and each method has one cutoff for them and the slab. Atoms count as bonded within 1.22 times the sum of their covalent radii plus 0.1 Å, and hollows of different stacking aren't told apart. Wavenumbers are with the slab held still, so by the reduced mass the stretch of a bond to one of its atoms is too low, by up to about half where that atom is much the lighter.", "search": "The learned potential PET-MAD relaxed 112 starts, which were made by docking it at random sites. It then tried 96 changes to the lowest. Another learned potential relaxed 144 more starts. DFT relaxed 5 of the proposed structures.", "known_errors": ["Against 9 binding energies of H, O and small molecules on Ru, Rh and Ir, derived from measurements, the mean absolute error was 0.33 eV (29% of the mean size) in rev-vdW-DF2, 0.49 (43%) in r²SCAN+rVV10, 0.33 (29%) in optB88-vdW and 0.29 (25%) in RPBE. In rev-vdW-DF2, all of them were too strong. RPBE's error is mostly that of NH₃ and two alkanes, which it binds too weakly or not at all. In rev-vdW-DF2, 7 differences between them of over 0.2 eV (0.61 on average) were 25% off, and 100% had the right sign. So rev-vdW-DF2 missed our pass mark (0.2 eV and 25%, with differences under 50% off and 85% right in sign). Trends between faces are barely tested. No measured case had a halogen, a precursor or a large ligand, or was on Mo or a compound.", "A random 75 early fragments were searched again, about three times as hard and from another seed. In rev-vdW-DF2 that found a state over 0.1 eV lower (3% of a mean formation energy) in 6 of them, by at most 0.8 eV. The larger ones among them had had about 50 to 65 starts on PET-MAD, where later ones have 112."], "first_starts_that_became_something_else_on_PET-MAD": {"cyclo[C(O)CH2CH2CHCHCH2CH2CH]* + H*": 12, "[CH]1[CH][CH2][CH2][CH]2[O][CH]2[CH2][CH2]1*": 8, "cyclo[C(O)CH2CH2CH2CHCHCH2CH2]*": 5, "cyclo[CCH2CH2CHCH(O)CH2CH2CH]* + H*": 5, "others": 16}, "formation_energy_eV": {"reaction": "H2O(g) + 8 CH4(g) → cyclo[CH(O)CH2CH2CHCHCH2CH2CH]* + 11 H2(g)", "rev-vdW-DF2": 6.93, "r²SCAN+rVV10": 7.46, "optB88-vdW": 6.86, "RPBE": 10.5, "range": "3.64 eV, 46% of their mean size (0.60 eV without RPBE)", "signs": "agree"}, "in_rev-vdW-DF2": {"bonded": "O to 2 Rh; C to 1 Rh (×3)", "bonds_to_the_slab_Å": {"O1–Rh(s)": [2.1, 2.12], "C4–Rh(s)": [2.1], "C12–Rh(s)": [2.19], "C14–Rh(s)": [2.2]}, "own_bonds_Å": {"O1–C2": 1.44, "C2–C4": 1.54, "C4–C6": 1.52, "C6–C9": 1.54, "C9–C12": 1.51, "C12–C14": 1.42, "C14–C16": 1.51, "C2–C19": 1.53, "C16–C19": 1.52}, "bader_charge_e": -0.53, "bader_charges_e": {"O1": -0.93, "C2": 0.47, "C4": -0.11, "C6": 0.05, "C9": 0.03, "C12": -0.08, "C14": -0.08, "C16": 0.04, "C19": 0.05}, "work_function_eV": {"clean": 5.43, "with_it": 4.2}, "d_band_centre_of_the_bonded_atoms_when_clean_eV": -1.77, "largest_move_of_a_slab_atom_Å": 0.29, "wavenumbers_cm-1": "81 90 107 163 181 205 261 299 304 309 326 400 415 464 484 561 640 675 703 749 771 799 835 850 884 937 955 992 1000 1012 1039 1113 1131 1180 1185 1208 1231 1248 1258 1262 1298 1306 1333 1343 1350 1364 1388 1394 1411 1436 1463 2592 2749 2837 2863 2865 2873 2887 2890 2918 2932 2941 2971", "poses_and_their_eV_above_it_on_the_structures_mesh": [["O to 2 Rh; C to 1 Rh (×3)", 0.0], ["O to 2 Rh; C to 1 Rh (×3); H to 1 Rh", 0.04], ["O to 2 Rh; C to 1 Rh (×2); C to 2 Rh; H to 1 Rh", 0.17], ["O to 1 Rh; C to 1 Rh (×3); H to 1 Rh (×2)", 0.19]], "structure_Å": "O1 0.00 0.00 1.66; C2 -0.05 1.00 2.69; H3 -0.94 0.72 3.30; C4 -0.35 2.41 2.14; H5 -1.46 2.49 2.11; C6 0.13 3.57 3.01; H7 -0.57 4.41 2.86; H8 0.02 3.28 4.07; C9 1.54 4.16 2.80; H10 1.42 5.05 2.11; H11 1.85 4.66 3.75; C12 2.74 3.40 2.30; H13 3.60 4.10 2.26; C14 3.16 2.05 2.38; H15 4.25 1.95 2.34; C16 2.56 0.84 3.07; H17 2.70 -0.04 2.40; H18 3.24 0.63 3.92; C19 1.15 0.83 3.63; H20 1.01 -0.14 4.12; H21 1.06 1.59 4.43; Rh(s) -1.33 0.21 0.04; Rh(s) 1.34 0.22 0.04; Rh(s) 0.00 2.59 0.08; Rh(s) 2.72 2.55 0.29"}, "run_times": ["a search for a fragment's poses with the learned potential PET-MAD (85 atoms): 544 s on 16 vCPUs (AMD EPYC).", "relaxations with a learned potential, and not DFT (85 atoms): 19 s on one shared H100.", "rev-vdW-DF2 relaxation of a slab, 6 runs (64 to 85 atoms): 27 to 173 s each on 16 vCPUs (AMD EPYC, Intel Xeon).", "rev-vdW-DF2 single point on a slab, with a search for lower electronic states, 3 runs (64 to 85 atoms): 18 to 610 s each on 16 vCPUs (AMD EPYC).", "r²SCAN+rVV10 single point on a slab, with a search for lower electronic states, 2 runs (64 to 85 atoms): 101 to 163 s each on 16 vCPUs (AMD EPYC).", "optB88-vdW single point on a slab, with a search for lower electronic states, 2 runs (64 to 85 atoms): 40 to 46 s each on 16 vCPUs (AMD EPYC).", "RPBE single point on a slab, with a search for lower electronic states, 2 runs (64 to 85 atoms): 29 to 51 s each on 16 vCPUs (AMD EPYC).", "rev-vdW-DF2 force constants of an adsorbate by finite differences in the DFT code, 4 runs (85 atoms): 451 to 521 s each on 16 vCPUs (AMD EPYC)."]}